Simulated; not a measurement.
{"formula": "TlCr5Se8", "space_group": "C2/m", "property": "relaxed structure and ground state", "method": {"name": "r²SCAN+rVV10", "program": "dft", "spin_orbit_shift_from": {"band gap": "r²SCAN+rVV10+SOC", "formation energy": "r²SCAN+rVV10+SOC"}, "in_general": "The crystal is relaxed with density functional theory in a plane-wave PAW code, using r²SCAN+rVV10, with spin. That is r²SCAN, a meta-GGA functional, with the nonlocal rVV10 term for dispersion forces. DFT starts from a learned potential's guess (PET-MAD or PET-OMat) where that lies near the starting structure, and from the starting structure too where the guess goes far. A few collinear magnetic orders are tried wherever a moment survives, and the relaxation keeps the starting symmetry unless such an order lowers it. All this is at 0 K, for perfectly ordered crystals, without zero-point energy, spin–orbit coupling or a Hubbard U."}, "structure": {"cell": {"a": 18.8, "b": 3.647, "c": 8.996, "beta": 104.94}, "sites": [["Tl", "2a", 0, 0, 0], ["Cr", "2d", 0, 0.5, 0.5], ["Cr", "4i", 0.1577, 0, 0.4744], ["Cr", "4i", 0.2041, 0, 0.8351], ["Se", "4i", 0.0753, 0, 0.6544], ["Se", "4i", 0.2621, 0, 0.3435], ["Se", "4i", 0.3308, 0, 0.0083], ["Se", "4i", 0.4161, 0, 0.6793]], "relaxed_in": "r²SCAN+rVV10", "starting_structure": "a measured one from the Crystallography Open Database", "before_relaxation": {"space_group": "C2/m", "cell": {"a": 18.699, "b": 3.594, "c": 8.942, "beta": 104.7}, "sites": [["Tl", "2a", 0, 0, 0], ["Cr", "2d", 0, 0.5, 0.5], ["Cr", "4i", 0.1571, 0, 0.4819], ["Cr", "4i", 0.2046, 0, 0.8336], ["Se", "4i", 0.0738, 0, 0.6613], ["Se", "4i", 0.2604, 0, 0.3425], ["Se", "4i", 0.3319, 0, 0.007], ["Se", "4i", 0.415, 0, 0.6789]]}}, "values": {"volume_Å3_per_atom": 21.28, "density_g_per_cm3": 6.11, "formation_energy_eV_per_atom": -0.822, "cohesive_energy_eV_per_atom": 3.87, "band_gap_eV": 0.34, "least_direct_gap_eV": 0.62, "formation_energy_with_spin_orbit_eV_per_atom": -0.809, "band_gap_with_spin_orbit_eV": 0.28, "magnetic_order": "ferromagnetic", "net_spin_moment_μB_per_formula_unit": 15.0, "largest_atomic_spin_moment_μB": 2.92}, "measured": ["Measured at an unlisted temperature: a = 18.699 Å, b = 3.594 Å, c = 8.942 Å and β = 104.70° (Klepp and Boller, Journal of Solid State Chemistry 48, 388, 1983; COD 1536714). The relaxed volume is 2.5% larger. In the measured cell, the relaxed fractional coordinates put every atom within 0.08 Å of its measured place."], "notes_on_the_results": {"notes": ["Relaxed TlCr₅Se₈: space group C2/m, 14 atoms in the primitive cell, 21.28 Å³ per atom, 6.11 g/cm³", "Neighbours: Tl has 10 Se (4 at 3.43, 4 at 3.68 and 2 at 3.73 Å) and 2 Tl at 3.65 Å. Cr1 has 6 Se (4 at 2.50 and 2 at 2.53 Å) [CrSe₆ octahedron, angles 86 to 94°]. Cr2 and Cr3 have 6 Se at 2.48 to 2.65 Å [CrSe₆ octahedron, angles 84 to 97°]. Se1 has 4 Cr (2 at 2.50, 1 at 2.51 and 1 at 2.54 Å) and 1 Tl at 3.73 Å. Se2 has 5 Cr (1 at 2.54, 2 at 2.61 and 2 at 2.65 Å). Se3 and Se4 have 3 Cr at 2.48 to 2.53 Å and 2 Tl at 3.43 to 3.68 Å. The shortest Cr–Cr distance is 3.13 Å.", "Formation energy: −0.822 eV per atom, from hcp Tl (space group P6_3/mmc), antiferromagnetic bcc Cr (space group Im-3m) and trigonal Se (space group P3_121).", "Magnetism: ferromagnetic, with a net moment of 15.00 μB per formula unit (μ₀M = 0.587 T). The moments within atomic spheres, whose radii are about 0.4 of each atom's shortest bond and so grow with it, are Cr1 2.88, Cr2 2.92, Cr3 2.92, Se1 −0.10, Se2 −0.09, Se3 −0.14, Se4 −0.11 μB.", "This is the lowest state found from 28 collinear starts. On the structure relaxed from parallel spins, rougher runs with fewer k-points give the states these energies in meV per Cr, by the share of pairs that are opposed: parallel, 0; all of Cr2–Cr3 at 3.13 Å, none of Cr3–Cr3 at 3.53 Å, none of Cr1–Cr2 at 3.54 Å, all of Cr2–Cr2 at 3.84 Å, all of Cr1–Cr3 at 4.60 Å and all of Cr2–Cr3 at 4.81 Å, +6.5; none of Cr2–Cr3 at 3.13 Å, none of Cr3–Cr3 at 3.53 Å, none of Cr1–Cr2 at 3.54 Å, all of Cr2–Cr2 at 3.84 Å, none of Cr1–Cr3 at 4.60 Å and none of Cr2–Cr3 at 4.81 Å, +10.2. With each relaxed and with the full k-points, the best other state lies 2.0 meV per Cr higher. The gap depends on that small lead: on the k-points of the final runs in r²SCAN+rVV10, the opposed order at +2.0 meV per Cr has a gap about 0.4 eV wider than this one's. The list leaves out further states, from +10.3 up.", "Band gap (r²SCAN+rVV10): 0.34 eV, indirect, from the zone-boundary point k = (1, 0, −0.5) to a point near k = (1, 0.47, −0.5). Both edges belong to the majority spin. The least direct gap within one spin is 0.62 eV, at a point near k = (0, 0.16, 0). Here k is in the reciprocal axes of the conventional cell.", "Band gap in r²SCAN+rVV10, with spin–orbit coupling: 0.28 eV, against 0.34 eV without it.", "Spin moments in μB with the coupling (and without it, on the same k-mesh), started from the ground state's own along c: Cr 2.91 (2.91), net 15.00 (15.00) per formula unit. Orbital moments aren't counted.", "In r²SCAN+rVV10 the coupling raises the formation energy by 0.013 eV per atom, to −0.809."]}, "run_times": {"this_calculation": ["r²SCAN+rVV10 single point, 2 runs (14 atoms): 9 s (60 k-points, light settings) and 22 s (40 k-points, spin-polarised) on 4 vCPUs (AMD EPYC).", "r²SCAN+rVV10 single point, 32 runs (spin-polarised): from 6 s (14 atoms, 60 k-points, light settings) to 52 s (56 atoms, 36 k-points, light settings) on 16 vCPUs, summing to 7.4 min.", "r²SCAN+rVV10 relaxation, 7 runs (spin-polarised): from 15 s (14 atoms, 144 k-points, 2 steps) to 36 s (14 atoms, 80 k-points, 7 steps) on 16 vCPUs (AMD EPYC), summing to 2.6 min.", "r²SCAN+rVV10 single point with band energies, 2 runs (14 atoms, 150 k-points, spin-polarised): 22 s (bands at 63 k-points) and 32 s (bands at 158 k-points) on 16 vCPUs (AMD EPYC).", "r²SCAN+rVV10+SOC single point with band energies (14 atoms, 60 k-points, bands at 16 k-points): 3.5 min on 16 vCPUs (Intel Xeon).", "Together these used 3.9 vCPU-hours."]}}